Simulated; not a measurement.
{"material": "HfO2 with Ce on 6.25% of the cation sites, as a (001) film at +3% biaxial strain", "wanted": "its permittivity, stiffness and piezoelectric constants", "series": ["Fluorite oxides with 2 Ce on cation sites, in a cell of 32 formula units, as a (001) film at +3% strain: the host changes", "HfO2 with 2 X on cation sites, in a cell of 32 formula units, as a (001) film at +3% strain: the element X changes", "HfO2 with 2 Ce on cation sites, in a cell of 32 formula units, as a (001) film: the strain changes"], "method": "Plane-wave PAW DFT in our DFT code, at 0 K, in a neutral periodic cell of 32 formula units, Hf30Ce2O64, with a smooth cutoff centred at 570 eV (510 in HSE06). Structures were searched with the learned potential PET-MAD, and relaxed on the forces of r²SCAN+rVV10. The cations are in one fixed quasi-random arrangement. The search for the tetragonal phase leans against forms in which Hf and Zr lose their eighth bond, so such a form can lie lower. The film is a bulk cell with no surfaces, whose plane is held at this strain from the same composition's stress-free polar phase (positive is tensile). It can stretch and shear out of that plane. The other phases are clamped to that plane, each in the lowest of the orientations that fit it best. One that wasn't found may last in an orientation that fits less well. Values in r²SCAN, PBEsol and LDA are each relaxed again in that functional, on its own lattice. Gaps are between the last filled and the first empty level on four k-points that include Γ, after a search for lower electronic states, and HSE06's are on the r²SCAN+rVV10 structures. Optical permittivities and Born charges are by perturbation theory, on k-points that our DFT code refines. The ions' harmonic response, the stiffness and the Berry phases are by finite differences on the k-point (¼, ¼, ¼).", "definitions": "Permittivities are relative and at fixed strain, stiffnesses are at fixed field, and piezoelectric constants are the proper ones. All are those of one domain, with no part from moving walls, hopping defects or a change of phase. Axes 1, 2 and 3 are x, y and z, which lie along or near each cell's a, b and c. In the polar phase a is the long axis, and c points along the polarisation as counted from the fluorite structure. The tetragonal phase has a cell like the fluorite's, and its fourfold axis is that of its largest shift, which is usually a. d33f is along the normal of the film, with the plane across it clamped. A mean is a third of the trace. Stiffnesses are the slopes of the stress in the strained state, and C13 is that of σ3. The effective polar frequency is that at which one vibration with all the Born charges' strength would give the ions' part of the permittivity. The shifts are means along axis 3, for a field or a strain along it, and linearity is tested only there. Coordinations are Hoppe's effective ones.", "known_errors": ["Mean errors of r²SCAN+rVV10 against measurements at room temperature, with marks that were set beforehand: monoclinic and polar fluorites' static permittivity, 17% on 4 values (mark 25%); bulk yttria-stabilised zirconia's static permittivity, 21% on 4 values (mark 20%) and 44% on 1 change with doping, which misses; doped tetragonal and cubic films' static permittivity, 41% on 6 values (mark 25%), which misses; yttria-stabilised zirconia's optical permittivity, 9% on 1 value (mark 10%).", "For HfO2 and its alloys alone, the sizes were off by these amounts: static permittivity −31 to +145% (8 values).", "For ZrO2 and its alloys alone, the sizes were off by these amounts: static permittivity −11 to +27% (6 values); optical permittivity +9% (1 value).", "Laboratories differ by up to about half on these permittivities. Stiffnesses, piezoelectric constants, strained films and uncompensated vacancies weren't checked against measurements.", "Against denser k-meshes, in one or two doped cells, the semilocal permittivities, stiffnesses and e33 moved by 0.2% at most, and the shears' e by under 2%, but the one k-point splits tetragonal HfO2's two equal principal values by up to 6%.", "In 16 polar cells VASP, along our DFT code's patterns of shifts, differed on average by 2.9% in the ions' part of ε33, 3.7% in e33 and 0.6% in C33.", "In 3 doped hafnias, the standard deviation between two or three quasi-random arrangements was 0 to 2% in the monoclinic phase's mean static permittivity, 1 to 5% in the polar one's, 18 to 39% in the tetragonal one's and 7 to 43% in e33.", "In 5 doped zirconias, the standard deviation between two or three quasi-random arrangements was 0 to 1% in the monoclinic phase's mean static permittivity, 1 to 10% in the polar one's, 2 to 7% in the tetragonal one's and 3 to 32% in e33."], "doubts": ["Some of these results are doubtful; see the notes after them."], "phases": {"polar orthorhombic (Pca2₁)": {"mean_static_permittivity": {"r²SCAN+rVV10": 26.4, "r²SCAN": 28.5, "PBEsol": 28.3, "LDA": 26.0}, "static_permittivity_normal_to_the_film": {"r²SCAN+rVV10": 26.7, "r²SCAN": 29.7, "PBEsol": 28.0, "LDA": 25.4}, "static_permittivity_11_22_33": {"r²SCAN+rVV10": [21.3, 31.2, 26.7], "r²SCAN": [21.3, 34.4, 29.7], "PBEsol": [22.9, 33.9, 28.0], "LDA": [22.2, 30.4, 25.4]}, "mean_optical_permittivity": {"r²SCAN+rVV10": 4.87, "r²SCAN": 4.82, "PBEsol": 5.31, "LDA": 5.35}, "e33_C_per_m2": {"r²SCAN+rVV10": -2.61, "r²SCAN": -3.07, "PBEsol": -2.53, "LDA": -2.44}, "e31_C_per_m2": {"r²SCAN+rVV10": -4.14, "r²SCAN": -5.69, "PBEsol": -4.04, "LDA": -3.04}, "e32_C_per_m2": {"r²SCAN+rVV10": -2.26, "r²SCAN": -2.8, "PBEsol": -2.23, "LDA": -1.92}, "e15_C_per_m2": {"r²SCAN+rVV10": -0.79, "r²SCAN": -1.01, "PBEsol": -0.79, "LDA": -0.59}, "e24_C_per_m2": {"r²SCAN+rVV10": 0.25, "r²SCAN": 0.04, "PBEsol": 0.29, "LDA": 0.43}, "d33f_pm_per_V": {"r²SCAN+rVV10": -7.84, "r²SCAN": -9.84, "PBEsol": -7.95, "LDA": -7.32}, "C11_C22_C33_GPa": {"r²SCAN+rVV10": [138, 349, 336], "r²SCAN": [4, 327, 318], "PBEsol": [139, 334, 322], "LDA": [236, 363, 336]}, "C23_C13_C12_GPa": {"r²SCAN+rVV10": [99, 35, 24], "r²SCAN": [82, -19, -29], "PBEsol": [97, 40, 27], "LDA": [111, 74, 68]}, "C44_C55_C66_GPa": {"r²SCAN+rVV10": [85, 52, 92], "r²SCAN": [82, 23, 78], "PBEsol": [80, 46, 86], "LDA": [86, 68, 102]}, "gap_eV": {"r²SCAN+rVV10": 2.23, "r²SCAN": 2.21, "PBEsol": 1.96, "LDA": 2.0, "HSE06": 3.81}, "lattice_constants_A": {"r²SCAN+rVV10": [5.409, 5.197, 4.991], "r²SCAN": [5.426, 5.21, 5.016], "PBEsol": [5.405, 5.197, 4.985], "LDA": [5.356, 5.156, 4.932]}, "what_explains_them_in_r²SCAN+rVV10": {"angles_deg": [89.7, 90.0, 90.0], "volume_per_cation_site_A3": 35.08, "density_g_per_cm3": 9.851, "by_element": {"Ce": {"coordination": 6.6, "bond_A": 2.286, "bader_charge_e": 2.42, "mean_born_charge_e": 5.42, "shift_against_O_pm_per_MV_per_cm": 1.12, "shift_against_O_pm_per_percent_of_strain": -2.11}, "Hf": {"coordination": 6.5, "bond_A": 2.145, "bader_charge_e": 2.74, "mean_born_charge_e": 5.23, "shift_against_O_pm_per_MV_per_cm": 0.93, "shift_against_O_pm_per_percent_of_strain": -1.66}, "O": {"coordination": 3.3, "bond_A": 2.152, "bader_charge_e": -1.36, "mean_born_charge_e": -2.62}}, "mean_stress_in_the_plane_GPa": 11.5, "anions'_mean_polar_shift_A": 0.24, "effective_polar_frequency_per_cm": 266, "ions'_part_of_the_permittivity_33": {"linear": 21.9, "between fields of ±1 MV/cm": 21.9}, "with_the_ions_clamped": {"e33_C_per_m2": 0.55, "C33_GPa": 414}, "ions'_part_of_e33_C_per_m2": {"linear": -3.15, "between strains of ±0.5%": -3.16}}}, "tetragonal (P4₂/nmc)": {"not_found": "It distorted past our own limits for counting it as that phase. It ended 0.35 Å rms from the pure tetragonal phase, with 0 atoms over 0.7 Å from its sites, and 43% of the way to the polar phase."}, "monoclinic (P2₁/c)": {"orientation": "It has its long axis (when stress-free) in the film's plane and its twofold axis in the film's plane.", "mean_static_permittivity": {"r²SCAN+rVV10": 18.7, "r²SCAN": 19.2, "PBEsol": 19.6, "LDA": 18.7}, "static_permittivity_normal_to_the_film": {"r²SCAN+rVV10": 20.6, "r²SCAN": 21.1, "PBEsol": 21.7, "LDA": 20.8}, "static_permittivity's_principal_values": {"r²SCAN+rVV10": [15.9, 19.4, 20.7], "r²SCAN": [16.4, 19.9, 21.2], "PBEsol": [16.8, 20.2, 21.8], "LDA": [16.0, 19.2, 20.8]}, "mean_optical_permittivity": {"r²SCAN+rVV10": 4.69, "r²SCAN": 4.66, "PBEsol": 5.09, "LDA": 5.11}, "gap_eV": {"r²SCAN+rVV10": 2.43, "r²SCAN": 2.4, "PBEsol": 2.16, "LDA": 2.21, "HSE06": 4.05}, "lattice_constants_A": {"r²SCAN+rVV10": [5.409, 5.197, 5.101], "r²SCAN": [5.426, 5.21, 5.116], "PBEsol": [5.405, 5.197, 5.102], "LDA": [5.356, 5.156, 5.058]}, "what_explains_them_in_r²SCAN+rVV10": {"angles_deg": [90.0, 99.4, 90.0], "volume_per_cation_site_A3": 35.37, "density_g_per_cm3": 9.769, "by_element": {"Ce": {"coordination": 6.6, "bond_A": 2.253, "bader_charge_e": 2.41, "mean_born_charge_e": 5.41, "shift_against_O_pm_per_MV_per_cm": 0.69}, "Hf": {"coordination": 6.6, "bond_A": 2.133, "bader_charge_e": 2.72, "mean_born_charge_e": 5.16, "shift_against_O_pm_per_MV_per_cm": 0.62}, "O": {"coordination": 3.4, "bond_A": 2.141, "bader_charge_e": -1.35, "mean_born_charge_e": -2.59}}, "mean_stress_in_the_plane_GPa": 3.9, "effective_polar_frequency_per_cm": 329, "ions'_part_of_the_permittivity_33": {"linear": 15.9, "between fields of ±1 MV/cm": 15.9}}}}, "changes": {"from": "HfO2 with Ce on 6.25% of the cation sites, as a (001) film at 0% biaxial strain", "the polar phase's static permittivity normal to the film": {"r²SCAN+rVV10": 3.8, "r²SCAN": 6.1, "PBEsol": 4.1, "LDA": 2.8, "methods_agree_on_the_sign": "yes"}, "the polar phase's e33, in C/m²": {"r²SCAN+rVV10": -1.13, "r²SCAN": -1.72, "PBEsol": -1.12, "LDA": -0.89, "methods_agree_on_the_sign": "yes"}, "the polar phase's d33 with its plane clamped, in pm/V": {"r²SCAN+rVV10": -4.07, "r²SCAN": -6.44, "PBEsol": -4.22, "LDA": -3.34, "methods_agree_on_the_sign": "yes"}}, "r²SCAN+rVV10_structure_of_the_polar_phase": {"cell_A": [[10.818, 0.0, 0.0], [0.0, 10.395, 0.0], [0.0, 0.054, 9.981]], "fractional_positions": {"Ce": "0.9901 0.9992 0.9967; 0.7599 0.4985 0.7486", "Hf": "0.9843 0.9929 0.4998; 0.0198 0.7545 0.7460; 0.0181 0.7546 0.2484; 0.9874 0.4919 0.0027; 0.9853 0.4936 0.4970; 0.0161 0.2603 0.7494; 0.0145 0.2602 0.2551; 0.7630 0.9923 0.7475; 0.7646 0.9927 0.2525; 0.7356 0.7612 0.0065; 0.7329 0.7584 0.4971; 0.7662 0.4930 0.2476; 0.7309 0.2563 0.9981; 0.7316 0.2524 0.4965; 0.4836 0.9938 0.0015; 0.4823 0.9913 0.4996; 0.5159 0.7596 0.7534; 0.5154 0.7557 0.2493; 0.4836 0.4937 0.0013; 0.4842 0.4904 0.5010; 0.5130 0.2528 0.7491; 0.5147 0.2565 0.2495; 0.2659 0.9910 0.7512; 0.2664 0.9937 0.2511; 0.2371 0.7536 0.9992; 0.2352 0.7556 0.4995; 0.2670 0.4918 0.7492; 0.2673 0.4934 0.2523; 0.2346 0.2606 0.0025; 0.2336 0.2547 0.5008", "O": "0.8553 0.8605 0.8756; 0.8937 0.8611 0.6283; 0.8571 0.8632 0.3801; 0.8842 0.8525 0.1322; 0.9388 0.5965 0.8277; 0.8268 0.5997 0.5627; 0.9346 0.5911 0.3191; 0.8174 0.5916 0.0698; 0.8666 0.3517 0.8818; 0.8940 0.3591 0.6231; 0.8568 0.3604 0.3774; 0.8932 0.3648 0.1314; 0.9246 0.0966 0.8099; 0.8145 0.0898 0.5673; 0.9317 0.0938 0.3221; 0.8124 0.0981 0.0796; 0.6078 0.8962 0.8777; 0.6400 0.8857 0.6270; 0.6065 0.8873 0.3779; 0.6396 0.8920 0.1290; 0.6785 0.6698 0.8315; 0.5748 0.6473 0.5828; 0.6829 0.6571 0.3231; 0.5689 0.6560 0.0765; 0.6018 0.3824 0.8796; 0.6334 0.3792 0.6212; 0.6073 0.3889 0.3742; 0.6419 0.3890 0.1259; 0.6797 0.1559 0.8235; 0.5669 0.1498 0.5756; 0.6785 0.1548 0.3243; 0.5650 0.1570 0.0747; 0.3621 0.8585 0.8772; 0.3916 0.8590 0.6267; 0.3571 0.8606 0.3771; 0.3933 0.8613 0.1276; 0.4341 0.5928 0.8260; 0.3209 0.5929 0.5741; 0.4329 0.5941 0.3268; 0.3213 0.5937 0.0770; 0.3570 0.3604 0.8769; 0.3897 0.3584 0.6270; 0.3584 0.3596 0.3775; 0.3908 0.3605 0.1273; 0.4275 0.0931 0.8258; 0.3175 0.0930 0.5766; 0.4305 0.0935 0.3252; 0.3156 0.0940 0.0757; 0.1181 0.8809 0.8709; 0.1434 0.8885 0.6241; 0.1065 0.8877 0.3764; 0.1479 0.8827 0.1298; 0.1858 0.6527 0.8242; 0.0719 0.6538 0.5743; 0.1826 0.6544 0.3260; 0.0701 0.6570 0.0736; 0.1112 0.3893 0.8778; 0.1425 0.3872 0.6282; 0.1098 0.3890 0.3786; 0.1430 0.3965 0.1282; 0.1748 0.1486 0.8329; 0.0680 0.1558 0.5742; 0.1812 0.1552 0.3265; 0.0703 0.1719 0.0806"}}, "notes_on_the_results": {"doubts": ["The polar phase's softest strain has a modulus of 46 GPa in r²SCAN+rVV10, 19 GPa in r²SCAN, 41 GPa in PBEsol and 62 GPa in LDA, so the constants d that involve it are uncertain."]}, "run_times": ["one phase's search with PET-MAD, and its r²SCAN+rVV10 relaxations in our DFT code, 6 runs (96 atoms): 307 to 519 s each on 4 vCPUs (AMD EPYC).", "one phase's r²SCAN+rVV10 relaxations in our DFT code as a clamped film, with starts and steps from PET-MAD, 3 runs (96 atoms): 184 to 601 s each on 8 vCPUs (AMD EPYC).", "r²SCAN+rVV10 relaxations and responses to fields and strains, for 2 phases, in our DFT code (96 atoms): 3,258 s on 16 vCPUs (AMD EPYC).", "the phases relaxed again in r²SCAN, in our DFT code, with steps from PET-MAD (96 atoms): 233 s on 8 vCPUs (AMD EPYC).", "r²SCAN relaxations and responses to fields and strains, for 2 phases, in our DFT code (96 atoms): 3,839 s on 16 vCPUs (Intel Xeon).", "the phases relaxed again in PBEsol, in our DFT code, with steps from PET-MAD (96 atoms): 123 s on 8 vCPUs (AMD EPYC).", "PBEsol relaxations and responses to fields and strains, for 2 phases, in our DFT code (96 atoms): 1,088 s on 16 vCPUs (AMD EPYC).", "the phases relaxed again in LDA, in our DFT code, with steps from PET-MAD (96 atoms): 187 s on 8 vCPUs (AMD EPYC).", "LDA relaxations and responses to fields and strains, for 2 phases, in our DFT code (96 atoms): 3,062 s on 16 vCPUs (Intel Xeon).", "HSE06 single points in our DFT code, with a search for lower electronic states (96 atoms): 29 s on one H200."]}